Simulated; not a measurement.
{"formula": "Cu2RhGe", "space_group": "Fmmm", "property": "optical response and colour of a metal", "method": {"name": "r²SCAN", "program": "dft", "known_error": "In our tests on 21 metals, its reflectance near 633 nm missed the measured one by 4 percentage points in the median, but by 19 to 28 in copper, TiN and AuAl₂, and in an earlier test by 38 in VN."}, "notes": ["The spectrum is that of independent particles, without local fields or spin–orbit coupling. The free electrons' damping isn't calculated, but taken as 0.1 eV. The transitions between bands are smeared by 0.1 eV, and their lifetimes, which would smooth peaks and dips, are left out.", "A reflectance is a flat surface's at normal incidence, and the colour is that of its mirror reflection in daylight. They and ε are means over polarisations. The film is free-standing and has that mean ε, and the sunlight is AM1.5G. The sphere is far smaller than the wavelength, and a value for a range is a mean over photon energy.", "r²SCAN puts the filled d bands of Cu too high, so any transitions from them begin too low, in a true metal by some tenths of an eV.", "The lowest plasmon is taken as the first energy at which ε₁ rises through zero with an ε₂ under 2, or under 5 if that zero is sharp. The strongest peak of energy loss can lie far higher. Over 8 eV ε₁ often grazes zero, so the plasmon can be many eV wide, and another zero could have counted. Its energy hasn't been tested against measurement."], "values": {"unscreened_plasma_energy_of_free_electrons_eV": 4.85, "least_unscreened_plasma_energy_over_polarisations_eV": 3.65, "polarisation_of_plasmon_and_onset": "along b", "lowest_plasmon_eV": 17.44, "interband_onset_eV": null, "reflectance_percent": {"450 nm": 50, "550 nm": 52, "633 nm": 53, "650 nm": 52}, "permittivity_at_633_nm": {"ε1": 0.47, "ε2": 20}, "interband_ε2": {"0.5 eV": 56, "0.75 eV": 32, "1 eV": 24, "1.25 eV": 24, "1.5 eV": 24, "2 eV": 20, "3 eV": 14, "5 eV": 8.9}, "colour_CIELAB": {"L*": 77, "a*": 1, "b*": 2, "C*": 2}, "sunlight_absorbed_by_an_opaque_piece_percent": 42, "daylight_through_a_10_nm_film_percent": 25, "width_of_hyperbolic_range_eV": 0.0, "absorption_of_a_small_sphere_in_water_um2_per_um3": {"400 to 700 nm": 15, "700 to 1350 nm": 6.1}, "mean_interband_ε2_from_800_to_2500_nm": 29}, "structure": {"cell": {"a": 7.022, "b": 7.384, "c": 7.901}, "sites": [["Cu", "8f", 0.25, 0.25, 0.25], ["Cu", "8i", 0, 0, 0.2304], ["Rh", "8g", 0.2846, 0, 0], ["Ge", "8h", 0, 0.231, 0]], "relaxed_in": "r²SCAN", "starting_structure": "a calculated one from the Alexandria database"}, "ground_state": {"method": "r²SCAN", "program": "dft", "energy_above_hull_meV_per_atom": 109, "magnetic_order": "none"}, "notes_on_the_results": {"notes": ["The free electrons' plasma energy is 4.85 eV (4.9 along a, 5.8 along b and 3.6 along c). The plasmon is given for light polarised along b, where the crystal conducts best. That polarisation's ε₁ first rises through zero at 3.82 eV, but with an ε₂ of 9.7 that is too damped to count as a plasmon. The lowest zero that is sharp, or has little loss, is the plasmon at 17.44 eV.", "For light polarised along b, the ε₂ of the transitions between bands is already over 1 at 0.3 eV, the lowest energy that is looked at, so no onset is given. A clear window, in which it stays under 1 just above the plasmon, is looked for only where the plasmon lies under 5 eV.", "At 633 nm, by axis, ε is 3.7 + 28i along a, −3.9 + 22i along b and 1.6 + 12i along c. Depending on the polarisation, it reflects 57% along a, 59% along b and 43% along c, a contrast of 16 points.", "The absorption of a small sphere of it in water has no strong, clear peak between 0.5 and 5 eV, but rises to 48 μm² per μm³ by 5 eV. The sphere's plasmon needs ε₁ near −3.5 and a small ε₂.", "From 1.61 eV to 3.88 eV, ε₁ is negative for one polarisation and positive for another, and that is the widest of several such stretches. But to count as hyperbolic it has to be larger in size than ε₂ in both, and no such range is 0.05 eV wide. Within that stretch it comes nearest at 2.36 eV, where ε is −1.8 + 20i along a, −4.1 + 16i along b and 3.4 + 12i along c."]}, "run_times": {"this_property": ["r²SCAN single point with independent-particle optics (8 atoms, 600 k-points, 114 bands, k·p interpolation between the k-points): 2.9 min on 4 vCPUs (Intel Xeon)."]}}